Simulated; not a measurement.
{"step": "Sc(Me-amd)3* → Sc(Me-amd)2* + Me-amd*", "covered_by": "Al*, 31 in the cell, or 15.3 a nm²", "abbreviations": {"Me-amd": "N,N'-dimethylacetamidinate, C4H9N2"}, "face": "Al₃Sc(111)", "about": "Part of a network of reactions for the thermal atomic layer deposition of Al3Sc on itself. The slab was cut from the crystal at rev-vdW-DF2's lattice (a = 4.094 Å), and is 7.3 Å thick, with its lowest 50% of atoms held and Al and Sc outermost. In rev-vdW-DF2 it had the lowest surface energy of 9 endings of 5 low-index faces that aren't polar, each in its smallest cell, at chemical potentials midway between those of the film's equilibria with its two neighbouring solids. In rev-vdW-DF2's tests of this slab with Cl, CO and an adatom, a finer k-mesh than the energies' moved an energy of adsorption by up to 0.03 eV (2.3%), a wider cell (where the site was the same) by 0.04 eV (2.8%), and more held layers by 0.11 eV (7.6%), where the percentages are of those energies' mean size.", "method": "Plane-wave PAW DFT in our DFT code. rev-vdW-DF2 made the structures and vibrations, from starts that learned potentials proposed, and r²SCAN+rVV10, optB88-vdW and RPBE are single points on those structures. optB88-vdW is close kin to rev-vdW-DF2, so their agreement shows little. RPBE has no dispersion, so it binds large fragments too weakly, to the slab and to each other. A star marks what is adsorbed. Energies are electronic, with no zero-point energy unless they say so. PET-MAD ran with D3 dispersion. The slab is Al84Sc28, with its lowest 56 atoms held, in a cell of 2.03 nm² by 30 Å, with a dipole correction. Its k-mesh is 2×2 shifted for structures and 2×2 shifted for energies, which are extrapolated from a Gaussian smearing of 0.2 eV. Each energy had a search for lower electronic states. rev-vdW-DF2's also tested for a magnet, and the other methods have spin only where it found one. In a bond or a structure the slab's atoms are marked (s) and the layer's (l), and z is from the slab's highest atom under the layer alone. Atoms count as bonded within 1.22 times the sum of their covalent radii plus 0.1 Å, and hollows of different stacking aren't told apart. Wavenumbers are with the slab held still, so by the reduced mass the stretch of a bond to one of its atoms is too low, by up to about half where that atom is much the lighter. The layer is held still too, so the stretch of a heavy atom's bond to one of its light atoms can be several times too low. The layer serves as the surface. Its atoms stay near their places in the lowest arrangement found in which all touch the slab, and none of the slab's moves by over about 1.8 Å. Each energy is taken against that layer alone. Whatever the equation names is added to the whole layer. Whether such a layer would form, or last at a process's temperature, isn't tested here. Each reactant and product is at its lowest found, in a cell of its own with the whole layer.", "the_layer_alone_in_rev-vdW-DF2": {"copies_by_their_bonds": {"Al to 2 Al and 1 Sc": 12, "Al to 2 Al": 6, "Al to 1 Al": 6, "Al to 1 Al and 1 Sc": 6, "Al to 1 Sc": 1}, "contacts_of_bonding_length_between_copies": {"Al–Al": 93}}, "search": "The learned potential PET-MAD began 32 scans, and refined the lowest. Another search began from a low pose of Sc(Me-amd)3* that DFT had relaxed. DFT tried only the lowest few paths, and a lower one may exist. Moves between sites are taken to be faster than the step.", "known_errors": ["Against 15 barriers of small molecules on Ru, Rh, Ir and NiAl, derived from measurements (three are those of functionals that match molecular beams, one of them RPBE), the mean absolute error was 0.41 eV (46% of the mean size) in rev-vdW-DF2, 0.50 (55%) in r²SCAN+rVV10, 0.35 (39%) in optB88-vdW and 0.16 (18%) in RPBE. On average rev-vdW-DF2 put the 7 from the gas 0.56 eV (77%) too low, the 5 splittings on the surface 0.29 eV (31%) too low and the 3 recombinations 0.28 eV (22%) too high. In rev-vdW-DF2, 29 differences between them of over 0.2 eV (0.87 on average) were 58% off, and 86% had the right sign. So rev-vdW-DF2 missed our pass mark (0.2 eV and 25%, with differences under 50% off and 85% right in sign). RPBE met it. Trends between faces are barely tested. No measured case had a halogen, a precursor or a large ligand, or was on Mo or a silicide.", "In all 26 whole reactions that were checked against tabulated enthalpies (of metal halides, carbonyls and RuO₄), all four methods put the way from the gaseous precursor to the film too far uphill, by a mean 1.6 to 1.9 eV a molecule (47% to 57% of the mean size). Their spread doesn't show this error, and how it's shared among the steps is unknown.", "That check is of clean faces. Among spectators only two values were checked, water's binding among O on Ru and CO's barrier to burning among O on Rh (with 0.44 of a layer, against the measured 0.5), and the mean absolute error was 0.18 eV (20% of the mean size) in rev-vdW-DF2, 0.33 (37%) in r²SCAN+rVV10, 0.18 (21%) in optB88-vdW and 0.27 (30%) in RPBE. These are too few for a pass.", "A lower arrangement may exist. A fragment that is no step's reactant has seldom had such a start.", "Of 161 random states and tops on covered faces, a search twice as long from another seed found one lower by over 0.1 eV for 29 (18%), by 1.12 eV at most, and only a higher one for 25. It found one for 1 of the 2 that had none.", "In 14 random cases with no spin in the narrower cells, VASP's r²SCAN+rVV10 gave the saddles' heights over their two ends within 0.008 eV of this program's on average (1.0% of their mean size), and 0.04 eV at worst."], "outcome": "On the lowest proposed path DFT couldn't converge this step's saddle, so the barrier is only an estimate, which may be too high or too low. The top is no stationary point: DFT relaxed it with its reacting coordinates held where PET-MAD's path was highest, and with springs on any other bond within the adsorbate that was about to part. Its distances from the slab were held too, as a first relaxation slid away from that point or was otherwise unsound. ", "top_above_the_reactants_eV": {"clean": {"rev-vdW-DF2": 0.18, "r²SCAN+rVV10": 0.21, "optB88-vdW": 0.17, "RPBE": 0.14}}, "top_above_the_free_molecule_eV": {"clean": {"rev-vdW-DF2": -2.43, "r²SCAN+rVV10": -2.52, "optB88-vdW": -2.61, "RPBE": 0.38}}, "in_rev-vdW-DF2": {"apart": {"Sc(Me-amd)3*": "Sc to 3 Al; N to 1 Al (×2)"}, "at_the_top": {"bonds_to_the_slab_Å": {"Sc1–Al(l)": [2.98, 3.11, 3.26], "N6–Al(l)": [1.95], "N12–Al(l)": [1.92], "N36–Al(l)": [2.0]}, "own_bonds_Å": {"C2–N6": 1.47, "N6–C7": 1.34, "C7–C8": 1.5, "C7–N12": 1.34, "N12–C13": 1.46, "Sc1–N21": 2.17, "C17–N21": 1.45, "Sc1–C22": 2.56, "N21–C22": 1.33, "C22–C23": 1.51, "Sc1–N27": 2.14, "C22–N27": 1.34, "N27–C28": 1.44, "Sc1–N36": 2.28, "C32–N36": 1.47, "Sc1–C37": 2.72, "N36–C37": 1.4, "C37–C38": 1.5, "Sc1–N42": 2.3, "C37–N42": 1.3, "N42–C43": 1.46}, "bader_charge_e": "not given, as its basins were doubtful", "work_function_eV": {"the_layer_alone": 4.22, "with_it": 2.67}, "wavenumbers_cm-1": "18 28 33 45 49 60 75 77 84 87 93 96 102 107 116 126 129 146 152 156 172 183 196 202 213 224 227 229 235 243 251 253 261 275 307 312 342 351 354 358 373 401 517 522 538 541 549 564 567 604 620 781 785 825 939 943 961 998 1001 1002 1025 1026 1054 1074 1075 1075 1085 1086 1095 1105 1106 1115 1126 1132 1142 1144 1150 1202 1288 1338 1342 1344 1369 1373 1380 1383 1388 1400 1406 1407 1413 1414 1417 1418 1427 1430 1434 1435 1438 1440 1443 1445 1446 1450 1451 1453 1461 1463 1501 1507 1589 2874 2877 2894 2897 2904 2906 2908 2923 2928 2935 2948 2954 2955 2958 2964 2973 2985 2990 2993 2997 3003 3006 3018 3044 3054 3054 3075", "structure_Å": "Sc1 0.00 0.00 4.96; C2 -3.21 -2.96 6.09; H3 -4.23 -3.37 6.19; H4 -2.65 -3.65 5.44; H5 -2.72 -2.96 7.08; N6 -3.20 -1.63 5.47; C7 -3.75 -0.59 6.10; C8 -4.51 -0.77 7.39; H9 -4.31 0.04 8.10; H10 -5.59 -0.75 7.16; H11 -4.29 -1.73 7.88; N12 -3.71 0.64 5.55; C13 -4.39 1.75 6.22; H14 -4.31 2.64 5.58; H15 -5.46 1.55 6.37; H16 -3.93 1.99 7.19; C17 2.14 -2.66 5.70; H18 2.81 -2.72 6.57; H19 2.75 -2.45 4.81; H20 1.70 -3.67 5.54; N21 1.14 -1.63 5.84; C22 0.43 -1.54 6.96; C23 0.59 -2.53 8.09; H24 -0.18 -2.41 8.86; H25 0.55 -3.56 7.69; H26 1.58 -2.41 8.56; N27 -0.43 -0.50 7.00; C28 -1.17 -0.16 8.18; H29 -1.78 0.74 7.97; H30 -1.87 -0.95 8.52; H31 -0.52 0.09 9.04; C32 3.14 1.01 5.56; H33 3.03 0.80 6.64; H34 3.52 0.10 5.07; H35 3.89 1.80 5.42; N36 1.84 1.35 4.96; C37 1.14 2.39 5.59; C38 1.87 3.54 6.22; H39 2.14 3.29 7.26; H40 1.25 4.44 6.24; H41 2.80 3.76 5.67; N42 -0.14 2.21 5.58; C43 -1.01 3.23 6.15; H44 -0.85 4.22 5.67; H45 -2.06 2.95 5.96; H46 -0.86 3.33 7.23; Al(l) -0.81 0.68 2.17; Al(l) 1.88 1.49 2.97; Al(l) 1.25 -1.24 2.22; Al(l) -2.78 -1.67 3.56; Al(l) -3.23 0.85 3.71"}}, "notes": ["Sc(Me-amd)3* is bound differently on the clean face (Sc to 3 Al and 1 Sc; N to 1 Sc (×2); N to 1 Al), so the two faces' values are of unlike states.", "Sc(Me-amd)3* is taken as it lands from the gas, with no full bond from its Sc to the slab. A form with one may be much lower, and may be the one in which it lands on another face."], "doubts": ["Some of these results are doubtful; see the notes after them."], "notes_on_the_results": {"doubts": ["Sc(Me-amd)3* moves distant atoms of the slab or the layer by up to 0.85 Å, so its energy may include a change of the face itself.", "The top moves distant atoms of the slab or the layer by up to 1.04 Å, so its energy may include a change of the face itself."]}, "run_times": ["a search for a fragment's layers with the learned potential PET-MAD (147 atoms): 6,110 s on 16 vCPUs (AMD EPYC).", "anneals by molecular dynamics, and relaxations with a learned potential, and not DFT, 2 runs (143 to 144 atoms): 109 to 143 s each on one shared H100.", "relaxations with a learned potential, and not DFT, 2 runs (143 to 144 atoms): 2 s each on one shared H100.", "rev-vdW-DF2 relaxation of a slab in our DFT code, 8 runs (143 to 144 atoms): 79 to 552 s each on 16 vCPUs (AMD EPYC, Intel Xeon).", "rev-vdW-DF2 single point on a slab in our DFT code, with a search for lower electronic states, 4 runs (143 to 189 atoms): 38 to 767 s each on 16 vCPUs (AMD EPYC, Intel Xeon).", "a search for a fragment's poses with the learned potential PET-MAD (189 atoms): 4,250 s on 16 vCPUs (AMD EPYC).", "a search for a step's saddles with the learned potential PET-MAD, 3 runs (189 atoms): 2,795 to 7,954 s each on 16 vCPUs (AMD EPYC, Intel Xeon).", "rev-vdW-DF2 search for a saddle and its ends in our DFT code, with the learned potential PET-MAD choosing the steps, 2 runs (189 atoms): 2,935 to 7,555 s each on 16 vCPUs (Intel Xeon).", "r²SCAN+rVV10 single point on a slab in our DFT code, with a search for lower electronic states, 2 runs (143 to 189 atoms): 131 to 885 s each on 16 vCPUs (AMD EPYC, Intel Xeon).", "optB88-vdW single point on a slab in our DFT code, with a search for lower electronic states, 2 runs (143 to 189 atoms): 146 to 217 s each on 16 vCPUs (Intel Xeon).", "RPBE single point on a slab in our DFT code, with a search for lower electronic states, 2 runs (143 to 189 atoms): 101 to 137 s each on 16 vCPUs (Intel Xeon).", "rev-vdW-DF2 relaxation of a held top in our DFT code, with the learned potential PET-MAD choosing the steps (189 atoms): 469 s on 16 vCPUs (Intel Xeon).", "rev-vdW-DF2 force constants of an adsorbate by finite differences in our DFT code, 8 runs (189 atoms): 1,510 to 4,723 s each on 16 vCPUs (AMD EPYC, Intel Xeon)."]}